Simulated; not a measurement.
{"formula": "ZnInMoF6", "space_group": "P312", "property": "band gap", "method": {"name": "HSE06, without phonons or spin–orbit coupling", "program": "dft", "known_error": "In our one test on a magnet of a 4d or 5d metal HSE06's gap was about 2 eV wider than the measured one, and in 44 magnetic insulators of 3d metals it missed by 0.7 eV on average."}, "notes": ["The least direct gap is taken within one spin.", "HSE06's band edges were sought on its k-mesh, at points where the ground state's bands lie at or near their edges, and where its own levels pointed to a narrower gap. So a place that symmetry doesn't fix is usually taken from those bands, and is only rough.", "Excitations within a partly filled d shell can absorb light far below this gap.", "HSE06 with spin–orbit coupling isn't set up here for magnets.", "Spin–orbit coupling, which is left out, may change this gap.", "An atomic sphere holds only a third to three quarters of a 4d or 5d ion's spin.", "Coordinates of k are in the reciprocal axes of the conventional cell.", "The remaining notes are on the crystal's structure and ground state.", "The gap in r²SCAN+U may be too narrow, but a U on Mo or W can also open a gap in a crystal that is really a metal.", "r²SCAN+U can choose the wrong magnetic order, or give one to a crystal that really has none."], "caution": "The crystal's structure or ground state is in some doubt; see the notes after the results.", "values": {"band_gap_eV": 3.89, "gap_type": "indirect", "valence_top_at": "near k = (0.33, 0.33, 0.2)", "conduction_bottom_at": "M", "least_direct_gap_eV": 4.05, "least_direct_gap_at": "M", "band_gap_with_spin_orbit_eV": null, "sizes_of_the_largest_moments_within_atomic_spheres_μB": {"Mo": 1.76}}, "structure": {"cell": {"a": 5.499, "c": 5.883}, "sites": [["Zn", "1a", 0, 0, 0], ["In", "1d", "1/3", "2/3", 0.5], ["Mo", "1e", "2/3", "1/3", 0], ["F", "6l", 0.3293, 0.0308, 0.1842]], "relaxed_in": "r²SCAN+U (U = 2.7 eV on Mo)", "starting_structure": "a calculated one from the Alexandria database"}, "ground_state": {"method": "r²SCAN+U", "program": "dft", "energy_above_hull_meV_per_atom": 63, "band_gap_eV": 3.61, "magnetic_order": "ferromagnetic", "kind_of_order_is_decided_in_this_method": false}, "notes_on_the_results": {"notes": ["Both edges belong to the majority spin.", "The remaining notes are on the crystal's structure and ground state.", "The lowest calculated mixture of competing phases rests on the fitted energy of Mo, with which that metal's compounds are usually off by 0.1 eV for each of its atoms, and seldom by over 0.3. Alloys and other metal-rich compounds of Mo are left out in r²SCAN+U, and one of them might lower the mixture.", "The magnetic order is undecided, since the lowest states are too close to rank with confidence.", "The gap depends on the order: in r²SCAN+U and on the same k-points, another state, with opposed spins and no net moment, has a gap that is 0.21 eV wider."]}, "run_times": {"this_property": ["HSE06 single point with band energies (9 atoms, 4×4×4 k-mesh, bands at 1 k-point, spin-polarised): 23 s on 16 vCPUs (AMD EPYC).", "PBEsol+U single point (9 atoms, 3×3×3 k-mesh, spin-polarised): 7 s on 4 vCPUs (AMD EPYC).", "HSE06 single point (9 atoms, 4×4×4 k-mesh, spin-polarised): 18 s on 16 vCPUs (AMD EPYC).", "Together these used 11 vCPU-minutes."]}}